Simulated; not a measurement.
{"formula": "BaYFe2O5", "space_group": "Pmma", "property": "band gap", "method": {"name": "HSE06, without phonons or spin–orbit coupling", "program": "dft", "known_error": "In our tests on 44 magnetic insulators of 3d metals, HSE06 missed the measured gap, mostly an edge of absorption, by 0.7 eV on average, and was usually too wide."}, "notes": ["Whether the gap is direct is judged in the zone of the magnetic cell, which is twice as large as the crystal's primitive cell and folds its bands.", "The remaining notes are on the crystal's structure and ground state.", "r²SCAN+U can choose the wrong magnetic order, or give one to a crystal that really has none."], "caution": "The crystal's structure or ground state is in some doubt; see the notes after the results.", "structure": {"cell": {"a": 8.069, "b": 3.844, "c": 7.568}, "sites": [["Ba", "2a", 0, 0, 0], ["Y", "2c", 0, 0, 0.5], ["Fe", "2f", 0.25, 0.5, 0.255], ["Fe", "2f", 0.25, 0.5, 0.731], ["O", "2e", 0.25, 0, 0.3143], ["O", "2e", 0.25, 0, 0.6775], ["O", "2f", 0.25, 0.5, 0.0051], ["O", "4j", 0.0127, 0.5, 0.3126]], "relaxed_in": "r²SCAN+U (U = 2.5 eV on Fe)", "starting_structure": "a measured one from the Crystallography Open Database"}, "values": {"band_gap_eV": 1.95, "gap_type": "indirect", "least_direct_gap_eV": 2.0, "sizes_of_the_largest_moments_within_atomic_spheres_μB": {"Fe": 3.79, "O": 0.14}}, "ground_state": {"method": "r²SCAN+U", "program": "dft", "energy_above_hull_meV_per_atom": 19, "band_gap_eV": 1.34, "magnetic_order": "antiferromagnetic"}, "notes_on_the_results": {"notes": ["The remaining notes are on the crystal's structure and ground state.", "The lowest calculated mixture of competing phases rests on the fitted energy of Fe, with which that metal's compounds are usually off by 0.1 eV for each of its atoms, and seldom by over 0.3. Alloys and other metal-rich compounds of Fe are left out in r²SCAN+U, and one of them might lower the mixture."]}, "run_times": {"this_property": ["HSE06 single point with band energies (36 atoms, 3×3×3 k-mesh, bands at 10 k-points, spin-polarised): 1.9 min on 32 vCPUs (AMD EPYC)."]}}